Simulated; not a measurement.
{"formula": "Pb2(HF2)(PF6)F2", "space_group": "P-1", "property": "Seebeck coefficient against doping and temperature", "of": {"carriers": "electrons"}, "method": {"name": "Boltzmann equation at a constant relaxation time, on HSE06's bands with spin–orbit coupling, as our own script fitted them to its levels and r²SCAN's", "program": "The DFT code and BoltzTraP2 26.3.1", "known_error": "In our only tests with gaps over 1 eV in r²SCAN, on three oxides and TiCoSb, whose gaps reach 2.2 eV, it fell short of all 14 measured coefficients, typically by a third. Our checks add no k-points between the lines that a note describes, so a value can occasionally be off by several times what they show, above all where many bands cross near an edge, as in a supercell."}, "notes": ["Each mass is that of one parabolic band with as many electrons and the same conductivity or Seebeck coefficient.", "The values without an axis are for grains of all orientations side by side. In so low a symmetry the axes are the conductivity's principal ones, which are found anew at each doping and temperature.", "While one sign of carrier conducts, the coefficient depends on how the relaxation time changes with energy, and not on its length. The second set of values has scattering in proportion to the density of states, which in doped crystals missed measurements by more, nearly always falling short, and sometimes had the wrong sign.", "Doping only moves the Fermi level in the static crystal's bands, which is crude at 10²¹ per cm³. Phonon drag and polarons are left out, and whether the crystal can be so doped or so heated isn't calculated.", "The remaining notes are on the crystal's structure and ground state.", "Without spin–orbit coupling, the gap in r²SCAN+rVV10 of a halide of Tl or Pb is typically about 10% too narrow.", "With spin–orbit coupling a gap in r²SCAN+rVV10 is usually too narrow, so it needn't be nearer the real one than the gap without."], "caution": "Some of these results are doubtful; see the notes after them.", "structure": {"cell": {"a": 4.527, "b": 4.704, "c": 8.717, "alpha": 86.41, "beta": 76.56, "gamma": 81.91}, "sites": [["Pb", "2i", 0.3289, 0.5304, 0.3093], ["P", "1a", 0, 0, 0], ["H", "1f", 0.5, 0, 0.5], ["F", "2i", 0.073, 0.1007, 0.1599], ["F", "2i", 0.1565, 0.2634, 0.9011], ["F", "2i", 0.2126, 0.5209, 0.5842], ["F", "2i", 0.3253, 0.797, 0.963], ["F", "2i", 0.392, 0.0253, 0.3936]], "relaxed_in": "r²SCAN+rVV10", "starting_structure": "a calculated one from the Materials Project"}, "values": {"net_doping_per_cm3": [1e+18, 1e+19, 1e+20, 1e+21], "seebeck_coefficient_microvolt_per_K": {"300 K": [-731, -532, -335, -140], "600 K": [-784, -586, -387, -188], "900 K": [-810, -612, -413, -213]}, "seebeck_coefficient_with_scattering_by_density_of_states_microvolt_per_K": {"300 K": [-716, -518, -323, -149], "600 K": [-790, -592, -394, -198], "900 K": [-821, -622, -424, -225]}, "seebeck_coefficient_by_axis_microvolt_per_K": {"best conducting": {"300 K": [-725, -527, -329, -133], "600 K": [-779, -581, -382, -184], "900 K": [-806, -608, -409, -210]}, "second": {"300 K": [-749, -551, -353, -157], "600 K": [-794, -596, -397, -196], "900 K": [-818, -619, -420, -220]}, "third": {"300 K": [-709, -511, -314, -135], "600 K": [-782, -583, -385, -190], "900 K": [-806, -608, -409, -209]}}, "conductivity_over_relaxation_time_1e18_per_ohm_m_s": {"300 K": [0.0063, 0.063, 0.62, 5.6], "600 K": [0.0052, 0.052, 0.52, 4.9], "900 K": [0.0047, 0.047, 0.46, 4.5]}, "conductivity_over_relaxation_time_by_axis_1e18_per_ohm_m_s": {"best conducting": {"300 K": [0.013, 0.13, 1.2, 11], "600 K": [0.01, 0.1, 1.0, 9.4], "900 K": [0.0088, 0.088, 0.88, 8.3]}, "second": {"300 K": [0.0051, 0.051, 0.5, 4.9], "600 K": [0.0047, 0.047, 0.47, 4.6], "900 K": [0.0044, 0.044, 0.44, 4.3]}, "third": {"300 K": [0.0011, 0.011, 0.11, 0.88], "600 K": [0.00087, 0.0087, 0.087, 0.81], "900 K": [0.00077, 0.0077, 0.077, 0.73]}}, "fermi_level_above_the_conduction_band_bottom_eV": {"300 K": [-0.16, -0.1, -0.04, 0.03], "600 K": [-0.37, -0.25, -0.13, 0.0], "900 K": [-0.59, -0.41, -0.23, -0.04]}, "conductivity_mass_in_electron_masses": {"300 K": [4.5, 4.5, 4.5, 5.0], "600 K": [5.4, 5.4, 5.4, 5.7], "900 K": [6.0, 6.0, 6.1, 6.3]}, "seebeck_mass_in_electron_masses": {"300 K": [6.3, 6.3, 6.2, 5.6], "600 K": [4.7, 4.7, 4.7, 4.3], "900 K": [3.9, 3.9, 3.8, 3.6]}, "highest_power_factor_over_relaxation_time_1e10_W_per_m_K2_s": {"300 K": 12, "600 K": 17, "900 K": 20}, "doping_at_that_power_factor_per_cm3": {"300 K": 6e+20, "600 K": 1e+21, "900 K": 1e+21}, "seebeck_coefficient_at_that_power_factor_microvolt_per_K": {"300 K": -178, "600 K": -188, "900 K": -213}, "gap_of_these_bands_eV": 6.3}, "ground_state": {"method": "r²SCAN+rVV10", "program": "dft", "energy_above_hull_meV_per_atom": 0, "magnetic_order": "none"}, "notes_on_the_results": {"notes": ["The bands are r²SCAN's, corrected by a fit to HSE06's own levels at 46 k-points. Near the edges the fit misses a point that is left out of it by about 2 meV, on average.", "The bands have a gap of 6.30 eV, against a gap of 5.43 eV in r²SCAN with spin–orbit coupling.", "Within 0.3 eV of their bottom, the conduction bands have minima at a point near k = (0.36, −0.37, 0.15) (2 valleys) and at the zone-boundary point k = (0.5, 0.5, 0.5) (one valley, 0.28 eV higher). Here k is in the reciprocal axes of the conventional cell. Valleys with a barrier of under 15 meV between them count as one. Where two bands cross, the interpolation can make the crossing look like a valley.", "The sums count the calculated bands' states within 1.2 eV of the band edges, with BoltzTraP2's limit on the Fermi function's argument (fd._FD_XMAX) set to 60. For the second set, our script finds the mean squared velocity at each energy in bins of 0.005 meV, on up to eight randomly shifted k-meshes.", "BoltzTraP2 interpolated the bands from 1,132 k-points that symmetry leaves distinct, and misses further points near the edges by about 1 meV. The crystal's lattice planes lie up to 8.5 Å apart, so each k-point near a band edge was put on a line of 12 across the zone, at right angles to those planes. As a check, the sums were repeated with lines of half as many, and with a Fourier series that is smoother from one line to the next, each time with other random shifts. That changes the given tables of Seebeck coefficients and conductivities by 1% or less, with a coefficient's size taken as at least 86 μV/K and at most 500.", "The highest power factor is sought among the dopings of 10¹⁷ to 10²¹ per cm³ that give the coefficient the carriers' own sign, and leave the Fermi level within 0.5 eV of the gap. At 600 and 900 K it is still rising at one of those limits."]}, "run_times": {"this_property": ["r²SCAN single point (14 atoms, 60 k-points): 8 s on 4 vCPUs (AMD EPYC).", "r²SCAN single point (14 atoms, 240 k-points): 10 s on 16 vCPUs (AMD EPYC).", "r²SCAN single point with band energies (14 atoms, 60 k-points, bands at 209 k-points): 11 s on 16 vCPUs (AMD EPYC).", "r²SCAN single point with band energies, 2 runs (14 atoms, 60 k-points): 12 s (bands at 15 k-points) and 13 s (bands at 39 k-points) on 4 vCPUs (AMD EPYC).", "r²SCAN+SOC single point with band energies, 5 runs (14 atoms, 60 k-points): from 14 s (bands at 14 k-points) to 30 s (bands at 122 k-points) on 16 vCPUs (AMD EPYC), summing to 1.8 min.", "Gaussian-process model of a hybrid's correction to the bands, 3 runs: 1 s each on 4 vCPUs (AMD EPYC), summing to 3 s.", "HSE06+SOC single point with band energies, 2 runs (14 atoms, 24 k-points, light settings): 55 s (bands at 18 k-points) and 1.8 min (bands at 14 k-points) on 16 vCPUs.", "r²SCAN+SOC single point with band energies, 6 runs (14 atoms, 60 k-points, bands at 138 k-points): 27 s to 5.5 min each on 16 vCPUs (Intel Xeon), summing to 8.9 min.", "BoltzTraP2, band interpolation and Boltzmann transport, 3 runs (14 atoms, 4 bands): from 14 s (568 irreducible k-points) to 16 s (1,132 irreducible k-points) on 4 vCPUs (AMD EPYC), summing to 45 s.", "BoltzTraP2, band interpolation and search for valleys (14 atoms, 4 bands, 310 irreducible k-points): 3 s on 4 vCPUs (AMD EPYC).", "Together these used 3.8 vCPU-hours."]}}